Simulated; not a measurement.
{"formula": "Ba2Ge5Si3O18", "space_group": "P-6", "property": "refractive index and optical absorption", "method": {"name": "r²SCAN by independent particles, moved to HSE06's gap, without excitons, local fields, phonons or spin–orbit coupling", "program": "dft", "known_error": "In our tests on 54 crystals with direct gaps over 1.2 eV, it missed the refractive index measured below the gap by 3% on average, while Abbe numbers were about a quarter too high, and absorption near the edge was often only half the measured."}, "notes": ["The remaining notes are on the crystal's structure and ground state.", "The gap in r²SCAN is typically 20 to 30% too narrow, by our tests."], "structure": {"cell": {"a": 6.692, "c": 9.763}, "sites": [["Ba", "2g", 0, 0, 0.2532], ["Ge", "2h", "1/3", "2/3", 0.2579], ["Ge", "3j", 0.4496, 0.0247, 0], ["Si", "3k", 0.457, 0.4153, 0.5], ["O", "3j", 0.3845, 0.2518, 0], ["O", "3k", 0.4105, 0.1481, 0.5], ["O", "6l", 0.0987, 0.6666, 0.3628], ["O", "6l", 0.1152, 0.4237, 0.1487]], "relaxed_in": "r²SCAN", "starting_structure": "a calculated one from the Materials Project"}, "values": {"refractive_index_at_long_wavelengths": 1.68, "electronic_permittivity": 2.83, "refractive_index_at_589_nm": 1.7, "refractive_index_at_589_nm_by_polarisation": {"across c": 1.7, "along c": 1.69}, "birefringence_at_long_wavelengths": 0.007, "birefringence_at_589_nm": 0.007, "abbe_number": 61, "onset_of_direct_absorption_at_1_per_μm_eV": 6.09, "onset_above_band_gap_eV": 0.75, "onset_of_direct_absorption_at_10_per_μm_eV": 6.71, "direct_absorption_at_589_nm_per_μm": 0, "efficiency_of_an_ideal_solar_cell_0.5_μm_thick_by_direct_absorption_percent": 0.0}, "ground_state": {"method": "r²SCAN", "program": "dft", "energy_above_hull_meV_per_atom": 12, "magnetic_order": "none"}, "notes_on_the_results": {"notes": ["Every transition is moved up by 1.19 eV, which makes the least direct gap 5.53 eV, as in HSE06. The band gap in HSE06 is 5.33 eV, and without phonons nothing is absorbed between the two.", "The transition across r²SCAN's least direct gap, at Γ, is forbidden or nearly so: its Kane energy 2|p|²/m is under 0.01 eV. The first transition at that point whose mean Kane energy is 1 eV or more lies 0.64 eV higher.", "Direct absorption that is under 1 per μm, but can still matter in a thick piece, begins at the least direct gap of 5.53 eV.", "Some polarisation reaches 1 per μm at 5.78 eV, and at 6.11 eV all of them do, a spread of 0.33 eV. By axis, it is first reached at 6.11 eV across c and 5.78 eV along c.", "Up to 13 eV, the mean ε₂, smoothed, has a peak of 2.2 at 9.2 eV.", "The onsets share the error of HSE06's gap. In our tests on crystals other than halides to which it gave 4 to 6 eV, HSE06 missed 14 measured band gaps by 0.4 eV on average, nearly always too narrow, and 28 edges of absorption by as much, either way."]}, "run_times": {"this_property": ["HSE06 single point with band energies (28 atoms, 18 k-points, bands at 2 k-points): 31 s on 16 vCPUs (Intel Xeon 6975P-C).", "r²SCAN single point with independent-particle optics, 2 runs (28 atoms, 75 k-points): 42 s (1 k-point for the optics, 58 empty bands) and 17 min (92 empty bands) on 4 vCPUs (AMD EPYC).", "Together these used 79 vCPU-minutes."]}}